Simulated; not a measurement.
{"step": "Ti(N(CH3)2)4* + H* → Ti(N(CH3)2)3* + HN(CH3)2*", "face": "γ-TiAl(110)", "about": "Part of a network of reactions for the thermal atomic layer deposition of TiAl on itself. The slab was cut from the crystal at rev-vdW-DF2's lattice (a = 2.808, c = 4.064 Å), and is 8.4 Å thick, with its lowest 57% of atoms held and Al outermost. Its indices are those of the usual four-atom cell, whose a is √2 times that one. In rev-vdW-DF2 it had the lowest surface energy, by only 1 to 3%, of 8 endings of 5 low-index faces that aren't polar, each in its smallest cell, at chemical potentials midway between those of the film's equilibria with its two neighbouring solids. In rev-vdW-DF2's tests of this slab with Cl, CO and an adatom, a finer k-mesh than the energies' moved an energy of adsorption by up to 0.02 eV (1.3%), a wider cell (where the site was the same) by 0.02 eV (1.4%), and more held layers by 0.09 eV (6.0%), where the percentages are of those energies' mean size. The film is taken to be this form of the crystal, though it may grow in another, or be amorphous. The clean slab has no moment in rev-vdW-DF2, but r²SCAN+rVV10 has a magnetic state that is 5 meV an atom lower, which isn't used.", "method": "Plane-wave PAW DFT in our DFT code. rev-vdW-DF2 made the structures and vibrations, from starts that learned potentials proposed, and r²SCAN+rVV10, optB88-vdW and RPBE are single points on those structures. optB88-vdW is close kin to rev-vdW-DF2, so their agreement shows little, and RPBE has no dispersion, so it binds large fragments too weakly. A star marks what is adsorbed. Each fragment is alone in its cell on a clean face, where a film that grows is crowded and rough. Energies are electronic, with no zero-point energy unless they say so. The slab is Al64Ti48, with its lowest 64 atoms held, in a cell of 1.83 nm² by 27.5 Å, with a dipole correction. Its k-mesh is 2×2 shifted for structures and 2×2 shifted for energies, which are extrapolated from a Gaussian smearing of 0.2 eV. Each energy had a search for lower electronic states. rev-vdW-DF2's also tested for a magnet, and the other methods have spin only where it found one. Wavenumbers are with the slab held still, so by the reduced mass the stretch of a bond to one of its atoms is too low, by up to about half where that atom is much the lighter. Reactants and products are each at their lowest found, and apart, from runs that aren't among those timed here. For a metal complex that any cycle doses, a whole silane, H2, O2, O3 and N2O, that is only among the forms in which it lands from the gas. Atoms count as bonded within 1.22 times the sum of their covalent radii plus 0.1 Å, and hollows of different stacking aren't told apart.", "search": "The learned potential PET-MAD began 18 scans and 40 guesses with the bonds half made, and refined the lowest, which it also tried at 24 other places. Another learned potential climbed from 32 copies of the lowest tops. DFT tried 4 of the lowest paths, and a lower one may exist. Moves between sites and conformers are taken to be faster than the step. One calculator jumped between all these structures, which is the likely cause of any warning on its trajectory's energy.", "known_errors": ["Against 15 barriers of small molecules on Ru, Rh, Ir and NiAl, derived from measurements (three are those of functionals that match molecular beams, one of them RPBE), the mean absolute error was 0.41 eV (46% of the mean size) in rev-vdW-DF2, 0.50 (55%) in r²SCAN+rVV10, 0.35 (39%) in optB88-vdW and 0.16 (18%) in RPBE. On average rev-vdW-DF2 put the 7 from the gas 0.56 eV (77%) too low, the 5 splittings on the surface 0.29 eV (31%) too low and the 3 recombinations 0.28 eV (22%) too high. In rev-vdW-DF2, 29 differences between them of over 0.2 eV (0.87 on average) were 58% off, and 86% had the right sign. So rev-vdW-DF2 missed our pass mark (0.2 eV and 25%, with differences under 50% off and 85% right in sign). RPBE met it. Trends between faces are barely tested. No measured case had a halogen, a precursor or a large ligand, or was on Mo or a silicide.", "In all 26 whole reactions that were checked against tabulated enthalpies (of metal halides, carbonyls and RuO₄), all four methods put the way from the gaseous precursor to the film too far uphill, by a mean 1.6 to 1.9 eV a molecule (47% to 57% of the mean size). Their spread doesn't show this error, and how it's shared among the steps is unknown.", "A random 162 steps were searched again on PET-MAD alone, about three times as hard and from another seed. In rev-vdW-DF2 its top was over 0.1 eV lower (about 14% of a typical barrier) in 24, and that much higher in 11. Only 10 of the lower ones were converged saddles that lead to the products, and those were at most 0.5 eV lower.", "As a test of the program alone, VASP made r²SCAN+rVV10 single points on the same structures for 1099 steps of smaller fragments without spin. Its barriers differed from our DFT code's by a mean 0.004 eV (0.6% of their mean size), and by at most 0.03."], "outcome": "The top is a saddle that was converged on DFT's forces, with a negative curvature along its mode. DFT relaxations from its two sides gave the structures before and after it. Those could stop at 0.05 eV/Å, so either may be a shelf and no true minimum.", "reaction_energy_eV": {"rev-vdW-DF2": -0.9, "r²SCAN+rVV10": -1.0, "optB88-vdW": -0.79, "RPBE": -1.06, "range": "0.27 eV, 29% of their mean size (0.21 eV without RPBE)", "signs": "agree"}, "in_rev-vdW-DF2": {"apart": {"Ti(N(CH3)2)4*": "Ti to 2 Al; N to 1 Al (×2)", "H*": "H to 1 Al and 2 Ti", "Ti(N(CH3)2)3*": "Ti to 4 Al and 1 Ti; N to 1 Al (×2)", "HN(CH3)2*": "N to 1 Al"}, "along_the_path": {"before": {"eV_against_the_top_on_the_structures_mesh": -1.14, "parting_Ti1–N15_Å": 2.29, "forming_N15–H38_Å": 2.65, "bonded": "Ti to 2 Al; N to 1 Al (×2); H to 2 Al and 1 Ti"}, "top": {"eV_against_the_top_on_the_structures_mesh": 0.0, "parting_Ti1–N15_Å": 3.78, "forming_N15–H38_Å": 1.51, "bonded": "Ti to 4 Al and 1 Ti; N to 1 Al (×2); H to 1 Al"}, "after": {"eV_against_the_top_on_the_structures_mesh": -1.04, "parting_Ti1–N15_Å": 4.04, "forming_N15–H38_Å": 1.04, "bonded": "Ti to 2 Al and 1 Ti; N to 1 Al (×2)"}}, "at_the_top": {"bonds_to_the_slab_Å": {"Ti1–Al(s)": [2.89, 3.22, 3.27, 3.29], "Ti1–Ti(s)": [3.16], "N15–Al(s)": [1.98], "N24–Al(s)": [2.01], "H38–Al(s)": [1.98]}, "own_bonds_Å": {"Ti1–N6": 1.93, "C2–N6": 1.46, "N6–C7": 1.45, "C11–N15": 1.46, "N15–C16": 1.45, "Ti1–N24": 2.15, "C20–N24": 1.47, "N24–C25": 1.48, "Ti1–N33": 1.95, "C29–N33": 1.46, "N33–C34": 1.45}, "bader_charge_e": -1.07, "bader_charges_e": {"Ti1": 1.62, "C2": 0.31, "N6": -1.12, "C7": 0.33, "C11": 0.29, "N15": -1.21, "C16": 0.33, "C20": 0.28, "N24": -1.34, "C25": 0.3, "C29": 0.34, "N33": -1.1, "C34": 0.33}, "work_function_eV": {"clean": 4.27, "with_it": 3.36}, "d_band_centre_of_the_bonded_atoms_when_clean_eV": 1.13, "largest_move_of_a_slab_atom_Å": 0.29, "wavenumbers_cm-1": "1220i 39 52 58 64 76 93 96 110 124 132 153 159 167 176 187 211 221 221 233 235 238 245 257 266 277 291 303 319 327 343 357 370 373 409 426 474 482 543 553 811 893 906 908 933 968 1017 1022 1027 1030 1052 1054 1060 1067 1092 1094 1099 1110 1113 1115 1122 1145 1201 1206 1208 1220 1370 1375 1378 1381 1394 1396 1400 1402 1405 1411 1416 1419 1421 1424 1426 1429 1434 1438 1439 1442 1444 1458 1459 1463 2817 2846 2849 2849 2861 2862 2875 2879 2888 2890 2912 2915 2916 2929 2934 2935 2946 2958 2968 2993 2999 3003 3017 3041", "structure_Å": "Ti1 0.00 0.00 2.01; C2 1.61 -0.17 4.27; H3 0.73 -0.82 4.41; H4 1.66 0.51 5.14; H5 2.52 -0.81 4.30; N6 1.54 0.59 3.03; C7 2.66 1.50 2.98; H8 2.60 2.20 2.13; H9 2.71 2.11 3.90; H10 3.63 0.96 2.90; C11 -1.49 3.84 2.72; H12 -1.32 3.67 3.80; H13 -2.20 3.08 2.37; H14 -1.95 4.85 2.62; N15 -0.23 3.77 1.98; C16 0.84 4.42 2.71; H17 1.76 4.43 2.11; H18 1.06 3.89 3.66; H19 0.58 5.47 2.96; C20 1.10 -2.80 2.71; H21 2.01 -2.31 2.35; H22 1.10 -2.79 3.81; H23 1.12 -3.87 2.40; N24 -0.11 -2.14 2.18; C25 -1.28 -2.73 2.86; H26 -1.30 -2.45 3.93; H27 -1.23 -3.83 2.78; H28 -2.21 -2.41 2.38; C29 -1.21 1.11 4.55; H30 -0.24 1.61 4.59; H31 -1.26 0.36 5.36; H32 -1.99 1.85 4.76; N33 -1.43 0.48 3.24; C34 -2.84 0.14 3.16; H35 -3.17 -0.43 4.05; H36 -3.47 1.05 3.09; H37 -3.08 -0.47 2.28; H38 -0.57 4.62 0.78; Ti(s) -0.14 0.32 -1.13; Al(s) -2.50 -0.53 -0.06; Al(s) -0.24 -2.22 0.18; Al(s) 2.22 1.15 -0.02; Al(s) -0.04 2.77 0.29"}}, "notes": ["Ti(N(CH3)2)4* is taken as it lands from the gas, with no full bond from its Ti to the slab. A form with one may be much lower, and may be the one in which it lands on another face.", "Whatever has over nine atoms other than H is in a wider cell than the rest. Each energy is taken against its own cell's clean slab."], "run_times": ["a search for a fragment's poses with the learned potential PET-MAD (149 atoms): 2,519 s on 16 vCPUs (Intel Xeon).", "a search for a step's saddles with the learned potential PET-MAD (150 atoms): 3,296 s on 16 vCPUs (AMD EPYC).", "rev-vdW-DF2 search for a saddle and its ends in our DFT code, with the learned potential PET-MAD choosing the steps, 2 runs (150 atoms): 974 to 6,164 s each on 16 vCPUs (AMD EPYC).", "rev-vdW-DF2 relaxation of a slab in our DFT code (112 atoms): 58 s on 16 vCPUs (AMD EPYC).", "rev-vdW-DF2 single point on a slab in our DFT code, with a search for lower electronic states, 3 runs (112 to 150 atoms): 32 to 767 s each on 16 vCPUs (AMD EPYC).", "r²SCAN+rVV10 single point on a slab in our DFT code, with a search for lower electronic states, 2 runs (112 to 150 atoms): 96 to 417 s each on 16 vCPUs (AMD EPYC, Intel Xeon).", "optB88-vdW single point on a slab in our DFT code, with a search for lower electronic states, 2 runs (112 to 150 atoms): 50 to 53 s each on 16 vCPUs (AMD EPYC).", "RPBE single point on a slab in our DFT code, with a search for lower electronic states, 2 runs (112 to 150 atoms): 35 to 162 s each on 16 vCPUs (AMD EPYC, Intel Xeon).", "searches for saddles and their ends with a learned potential, and not DFT (150 atoms): 21 s on one shared H100.", "rev-vdW-DF2 force constants of an adsorbate by finite differences in our DFT code, 7 runs (150 atoms): 809 to 3,109 s each on 16 vCPUs (AMD EPYC, Intel Xeon)."]}